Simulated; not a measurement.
{"formula": "VSbO2F6", "space_group": "P-1", "property": "band gap", "method": {"name": "HSE06, without phonons or spin–orbit coupling, but for the values that name the coupling", "program": "dft"}, "notes": ["The change that spin–orbit coupling makes to the gap is from HSE06 made self-consistent with it.", "Coordinates of k are in the reciprocal axes of the conventional cell."], "caution": "The crystal's structure or ground state is in some doubt; see the notes after the results.", "structure": {"cell": {"a": 5.611, "b": 6.834, "c": 7.135, "alpha": 93.02, "beta": 69.89, "gamma": 90.18}, "sites": [["V", "2i", 0.1715, 0.2067, 0.2226], ["Sb", "2i", 0.3907, 0.7528, 0.2549], ["O", "2i", 0.1451, 0.9641, 0.2601], ["O", "2i", 0.4543, 0.2215, 0.0411], ["F", "2i", 0.0306, 0.7488, 0.9042], ["F", "2i", 0.166, 0.5658, 0.2039], ["F", "2i", 0.2228, 0.7391, 0.5359], ["F", "2i", 0.2333, 0.3024, 0.4296], ["F", "2i", 0.3898, 0.0537, 0.7089], ["F", "2i", 0.3784, 0.4459, 0.7571]], "relaxed_in": "r²SCAN+rVV10", "starting_structure": "a calculated one from the Open Quantum Materials Database"}, "values": {"band_gap_eV": 4.79, "gap_type": "indirect, but nearly direct", "valence_top_at": "zone-boundary point k = (0, 0, 0.5)", "conduction_bottom_at": "zone-boundary point k = (0.5, 0.5, 0)", "least_direct_gap_eV": 4.81, "least_direct_gap_at": "zone-boundary point k = (0.5, 0.5, 0)", "band_gap_with_spin_orbit_eV": 4.79, "least_direct_gap_with_spin_orbit_eV": 4.81}, "ground_state": {"method": "r²SCAN+rVV10", "program": "dft", "energy_above_hull_meV_per_atom": 0, "band_gap_eV": 3.54, "band_gap_with_spin_orbit_eV": 3.54, "magnetic_order": "none"}, "notes_on_the_results": {"notes": ["The remaining notes are on the crystal's structure and ground state.", "The crystal's relaxation moved far from the starting structure."], "on_the_method": {"known_error": "In our tests on 35 oxides of early transition metals to which it gave over 4 eV, HSE06's gap was always wider than the measured one, mostly an edge of absorption, by 1.0 eV on average."}}, "run_times": {"this_property": ["HSE06 single point with band energies, 2 runs (20 atoms): 19 s (18 k-points, bands at 2 k-points) and 23 s (24 k-points, bands at 7 k-points) on 16 vCPUs (AMD EPYC).", "HSE06+SOC single point with band energies (20 atoms, 18 k-points, bands at 2 k-points): 2.7 min on 16 vCPUs (AMD EPYC).", "Together these used 54 vCPU-minutes."]}}